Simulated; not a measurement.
{"fragment": "cyclo[CH2CH2CH2CH2CHCH]", "formula": "C6H10", "face": "Ir(111)", "about": "Part of a network of reactions for the thermal atomic layer deposition of Ir on itself. The slab was cut from the crystal at rev-vdW-DF2's lattice (a = 3.859 Å), and is 11.1 Å thick, with its lowest 67% of atoms held. In rev-vdW-DF2's tests of this slab with Cl, CO and an adatom, a finer k-mesh than the energies' moved an energy of adsorption by up to 0.02 eV (1.0%), a wider cell (where the site was the same) by 0.05 eV (2.3%), and more held layers by 0.06 eV (2.9%), where the percentages are of those energies' mean size.", "method": "Plane-wave PAW DFT. rev-vdW-DF2 made the structures and vibrations, from starts that learned potentials proposed, and r²SCAN+rVV10, optB88-vdW and RPBE are single points on those structures. optB88-vdW is close kin to rev-vdW-DF2, so their agreement shows little, and RPBE has no dispersion, so it binds large fragments too weakly. A star marks what is adsorbed. Each fragment is alone in its cell on a clean face, where a film that grows is crowded and rough. Energies are electronic, with no zero-point energy unless they say so. The slab is Ir96, with its lowest 64 atoms held, in a cell of 1.03 nm² by 30 Å, with a dipole correction. Its k-mesh is 2×2 shifted for structures and 3×3 shifted for energies, which are extrapolated from a Gaussian smearing of 0.2 eV. Each energy had a search for lower electronic states. rev-vdW-DF2's also tested for a magnet, and the other methods have spin only where it found one. Free molecules and solids were relaxed in rev-vdW-DF2 too, in cells and meshes of their own, and each method has one cutoff for them and the slab. Atoms count as bonded within 1.22 times the sum of their covalent radii plus 0.1 Å, and hollows of different stacking aren't told apart. Wavenumbers are with the slab held still, so by the reduced mass the stretch of a bond to one of its atoms is too low, by up to about half where that atom is much the lighter.", "search": "The learned potential PET-MAD relaxed 64 starts, which were made by docking it at random sites. It then tried 32 changes to the lowest. Another learned potential relaxed 96 more starts. DFT relaxed 5 of the proposed structures.", "known_errors": ["Against 9 binding energies of H, O and small molecules on Ru, Rh and Ir, derived from measurements, the mean absolute error was 0.33 eV (29% of the mean size) in rev-vdW-DF2, 0.49 (43%) in r²SCAN+rVV10, 0.33 (29%) in optB88-vdW and 0.29 (25%) in RPBE. In rev-vdW-DF2, all of them were too strong. RPBE's error is mostly that of NH₃ and two alkanes, which it binds too weakly or not at all. In rev-vdW-DF2, 7 differences between them of over 0.2 eV (0.61 on average) were 25% off, and 100% had the right sign. So rev-vdW-DF2 missed our pass mark (0.2 eV and 25%, with differences under 50% off and 85% right in sign). Trends between faces are barely tested. No measured case had a halogen, a precursor or a large ligand, or was on Mo or a compound.", "A random 75 early fragments were searched again, about three times as hard and from another seed. In rev-vdW-DF2 that found a state over 0.1 eV lower (3% of a mean formation energy) in 6 of them, by at most 0.8 eV. The larger ones among them had had about 50 to 65 starts on PET-MAD, where later ones have 112."], "adsorption_energy_eV": {"reaction": "cyclo[CH2CH2CH2CH2CHCH](g) → cyclo[CH2CH2CH2CH2CHCH]*", "rev-vdW-DF2": -1.37, "r²SCAN+rVV10": -1.71, "optB88-vdW": -1.28, "RPBE": 0.11, "range": "1.82 eV, 163% of their mean size (0.43 eV without RPBE)", "signs": "differ, but only by RPBE's"}, "formation_energy_eV": {"reaction": "6 CH4(g) → cyclo[CH2CH2CH2CH2CHCH]* + 7 H2(g)", "rev-vdW-DF2": 3.86, "r²SCAN+rVV10": 4.2, "optB88-vdW": 3.93, "RPBE": 6.13, "range": "2.27 eV, 50% of their mean size (0.34 eV without RPBE)", "signs": "agree"}, "desorption": {"about": "Whole, by detailed balance with an ideal gas, assuming that every collision sticks with no barrier, on 15 sites a nm². It may react sooner. The adsorbate's atoms vibrate harmonically on a rigid slab, with imaginary modes and those under 50 cm⁻¹ raised to that, which understates the entropy of what is loosely bound.", "°C": [200, 300, 400], "rev-vdW-DF2_zero_point_change_on_adsorbing_eV": -0.06, "free_energy_of_adsorption_at_10_Pa_eV": {"rev-vdW-DF2": [-0.08, 0.2, 0.48], "r²SCAN+rVV10": [-0.42, -0.14, 0.13], "optB88-vdW": [0.01, 0.29, 0.57]}, "log10_rate_constant_per_s": {"rev-vdW-DF2": [3.1, 5.7, 7.5], "r²SCAN+rVV10": [-0.6, 2.7, 4.9], "optB88-vdW": [4.1, 6.5, 8.1], "range": [4.7, 3.8, 3.2]}, "unbound_at_this_structure_or_too_weakly_bound_for_a_rate_in": ["RPBE"]}, "in_rev-vdW-DF2": {"bonded": "C to 1 Ir (×2); H to 1 Ir", "bonds_to_the_slab_Å": {"C1–Ir(s)": [2.12], "C3–Ir(s)": [2.13], "H4–Ir(s)": [1.84]}, "own_bonds_Å": {"C1–C3": 1.5, "C3–H4": 1.21, "C3–C5": 1.54, "C5–C8": 1.53, "C8–C11": 1.53, "C1–C14": 1.52, "C11–C14": 1.53}, "bader_charge_e": -0.09, "bader_charges_e": {"C1": -0.09, "C3": -0.14, "C5": 0.05, "C8": 0.04, "C11": 0.04, "C14": 0.03}, "work_function_eV": {"clean": 5.75, "with_it": 4.74}, "d_band_centre_of_the_bonded_atoms_when_clean_eV": -2.13, "largest_move_of_a_slab_atom_Å": 0.1, "wavenumbers_cm-1": "56 80 134 159 231 243 334 367 440 458 547 632 779 800 838 848 867 928 946 958 1012 1034 1067 1071 1105 1175 1218 1222 1262 1269 1288 1309 1320 1350 1412 1425 1431 1458 1859 2548 2884 2907 2916 2918 2965 2967 2971 2971", "poses_and_their_eV_above_it_on_the_structures_mesh": [["C to 1 Ir (×2); H to 1 Ir", 0.0], ["C to 1 Ir (×2)", 0.0], ["C to 1 Ir (×2)", 0.04], ["C to 1 Ir; C to 2 Ir; H to 1 Ir", 0.04]], "structure_Å": "C1 0.00 0.00 2.11; H2 -0.17 0.96 2.63; C3 -1.28 -0.76 1.90; H4 -2.14 0.08 1.82; C5 -1.80 -1.58 3.10; H6 -2.17 -0.86 3.86; H7 -2.65 -2.21 2.80; C8 -0.67 -2.41 3.71; H9 -1.05 -2.92 4.61; H10 -0.36 -3.19 3.00; C11 0.53 -1.52 4.07; H12 1.34 -2.12 4.52; H13 0.23 -0.77 4.82; C14 1.07 -0.81 2.82; H15 1.48 -1.61 2.14; H16 1.94 -0.17 3.05; Ir(s) 0.39 0.49 0.08; Ir(s) -1.05 -1.88 0.10; Ir(s) -2.43 0.47 0.04"}, "run_times": ["a search for a fragment's poses with the learned potential PET-MAD (112 atoms): 245 s on 16 vCPUs (AMD EPYC).", "relaxations with a learned potential, and not DFT (112 atoms): 7 s on one shared H100.", "rev-vdW-DF2 relaxation of a slab, 6 runs (96 to 112 atoms): 58 to 328 s each on 16 vCPUs (AMD EPYC).", "rev-vdW-DF2 single point on a slab, with a search for lower electronic states, 3 runs (96 to 112 atoms): 37 to 665 s each on 16 vCPUs (AMD EPYC).", "r²SCAN+rVV10 single point on a slab, with a search for lower electronic states, 2 runs (96 to 112 atoms): 276 to 419 s each on 16 vCPUs (AMD EPYC).", "optB88-vdW single point on a slab, with a search for lower electronic states, 2 runs (96 to 112 atoms): 70 to 82 s each on 16 vCPUs (AMD EPYC).", "RPBE single point on a slab, with a search for lower electronic states, 2 runs (96 to 112 atoms): 52 to 55 s each on 16 vCPUs (AMD EPYC).", "rev-vdW-DF2 force constants of an adsorbate by finite differences in the DFT code, 3 runs (112 atoms): 774 to 1,001 s each on 16 vCPUs (AMD EPYC)."]}